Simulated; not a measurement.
{"formula": "Ni15PdAl4", "space_group": "P4/mmm", "property": "magnetocrystalline anisotropy and orbital moments", "method": {"name": "r²SCAN with spin–orbit coupling, in the projected form, by second variation, summed by tetrahedra, without the spins' canting", "program": "dft", "known_error": "On 20 ferromagnetic metals in our tests, given their measured structures and orders, it had the measured easy direction for 16 and the anisotropy constant within a factor of two for 10, but another order can reverse its sign. r²SCAN has no unique form for spins that can tilt. On 60 random magnets with small cells, in the DFT code but with smearing, older PAW data and coarser k-meshes, the spin–orbit part in its multicollinear form, which we trust less, differed from the projected form's by a median of 21%, and had the other sign for 6."}, "notes": ["The anisotropy is for 0 K, and includes the dipolar energy. We haven't tested the orbital moments against measurements.", "An element's sites are numbered as they come in the structure.", "The remaining notes are on the crystal's structure and ground state.", "r²SCAN can give a metal moments that are too large, or that the real one lacks, and can choose the wrong order."], "caution": "Some of these results are doubtful; see the notes after them.", "values": {"anisotropy_constant_MJ_per_m3": -0.04, "anisotropy_energy_meV_per_magnetic_atom": -0.0061, "easy_plane_at_right_angles_to": "c", "direction_is_clear_of_the_k_point_error": false, "spin_magnetisation_T": 0.33, "orbital_moments_μB": {"spins along c": {"Ni1": 0.06, "Ni2": 0.021, "Ni3": 0.022, "Ni4": 0.018, "Ni5": 0.04, "Ni6": 0.02, "Pd": 0.029}, "spins along a": {"Ni1": 0.042, "Ni2": 0.019, "Ni3": 0.026, "Ni4": 0.023, "Ni5": 0.036, "Ni6": 0.018, "Pd": 0.036}}}, "structure": {"cell": {"a": 3.547, "c": 17.68}, "sites": [["Ni", "1a", 0, 0, 0], ["Ni", "2e", 0, 0.5, 0.5], ["Ni", "2g", 0, 0, 0.2028], ["Ni", "2g", 0, 0, 0.4009], ["Ni", "4i", 0, 0.5, 0.1043], ["Ni", "4i", 0, 0.5, 0.3019], ["Pd", "1c", 0.5, 0.5, 0], ["Al", "2h", 0.5, 0.5, 0.2035], ["Al", "2h", 0.5, 0.5, 0.4013]], "relaxed_in": "r²SCAN", "starting_structure": "a calculated one from the Alexandria database"}, "ground_state": {"method": "r²SCAN", "program": "dft", "energy_above_hull_meV_per_atom": 39, "magnetic_order": "ferromagnetic"}, "notes_on_the_results": {"notes": ["Spin–orbit coupling is added to the collinear state by second variation. In r²SCAN the spin moments within atomic spheres are Ni1 0.71, Ni2 0.36, Ni3 0.46, Ni4 0.37, Ni5 0.61, Ni6 0.36, Pd 0.26, Al1 −0.03, Al2 −0.03 μB. The magnetic atoms are taken to be those of Ni1, Ni3, Ni4 and Ni5.", "The spins come out lying in the plane at right angles to c. Along c they cost 0.0061 meV per magnetic atom more, so K = −0.040 MJ/m³, to within about 0.058 from the k-points and how they are summed. K is too near its error, so which direction is easier isn't settled.", "In meV per magnetic atom, the energy along a less that along c is made of −0.0232 from spin–orbit coupling in second variation with smearing, +0.0178 from removing the smearing and −0.0007 from the dipolar fields between the atoms (without a sample's shape). Half the change in each element's spin–orbit energy is Ni +0.0330, Pd −0.0565, Al −0.0002. That splits what two elements cause together equally between them, and would add up to the first part if second order were exact. The shares leave out what removing the smearing adds, so they are at best a rough guide to which element causes the anisotropy.", "Orbital moments are means over a site's atoms, projected on orthogonalised (Löwdin) atomic orbitals, in second variation, and positive where parallel to the atom's spin.", "The anisotropy field 2|K|/M would be 0.306 T, but no field, magnetic hardness or energy product is given as a value, since K's sign isn't settled.", "The dipolar part is summed over the spin density of the run without spin–orbit coupling. It leaves out each atom's field on itself, taking an atom to be all the points that lie nearest to it.", "In its projected form, r²SCAN sees the spin density only along the direction that is being tested, so a tilt of the spins away from that direction has no exchange field. Symmetry lets the spins cant when they lie along some of these directions. The projected form leaves out the energy of that canting, which can exceed the whole anisotropy, and reverse its sign.", "The finest k-mesh has 9,801 points. The directions' energies are summed on it by tetrahedra, which have no smearing but converge more slowly with the k-mesh. The density, the spin and orbital moments and the elements' shares have a Gaussian smearing of 0.1 eV. The PAW data and the cutoff, of 528 eV, are the defaults of the DFT code."]}, "run_times": {"this_property": ["r²SCAN single point (20 atoms, 363 k-points, spin-polarised): 35 s on 8 vCPUs (Intel Xeon).", "NumPy and SciPy, dipolar sum over the spin density: 9 s on 8 vCPUs (Intel Xeon).", "r²SCAN single point with force-theorem magnetic anisotropy, continued from the converged state, 2 runs (20 atoms, 363 k-points, spin-polarised): 7.0 min (2,904-point k-mesh for the non-self-consistent bands) and 16 min (9,801-point k-mesh for the non-self-consistent bands) on 8 vCPUs (Intel Xeon).", "Together these used 3.2 vCPU-hours."]}}